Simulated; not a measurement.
{"material": "amorphous Hf₇₄Y₁₅Ti₁₁ oxide", "nominal_atomic_percent": {"Hf": 25.3, "O": 65.81, "Ti": 3.76, "Y": 5.13}, "how_its_cells_were_made": "The learned potential PET-MAD-S 1.6 cooled 6 melts of about 100 atoms (starting temperature 4100 to 4500 K) at 90 to 290 K/ps, with its pressure corrected to DFT's, to 45% of their starting temperature, and then to 300 K in a few ps. VASP, in r²SCAN+rVV10 without spin, then relaxed each glass's atoms and volume at 0 K. Springs kept the hot anions from pairing. So fast a quench leaves more disorder than a real glass has, and the composition may really crystallise or unmix.", "cell": "Number 1 of 6. One cell's values scatter about the glass's.", "atoms_in_the_cell": {"Hf": 25, "O": 67, "Ti": 4, "Y": 6}, "structure": {"method": "A learned potential's quench, last relaxed in r²SCAN+rVV10 by our DFT code.", "cubic_cell_side_angstrom": 10.918, "positions_angstrom": {"Hf": [[7.05, 0.73, 0.91], [1.64, 9.33, 1.36], [3.96, 8.53, 7.52], [5.16, 8.85, 10.6], [8.43, 9.01, 8.6], [4.79, 5.52, 4.62], [1.19, 1.34, 2.59], [1.12, 2.36, 8.75], [6.08, 3.61, 1.55], [9.38, 3.0, 2.58], [4.51, 3.29, 6.96], [3.0, 8.47, 4.62], [5.12, 5.69, 9.95], [1.3, 6.36, 9.41], [2.0, 0.74, 6.17], [2.08, 3.81, 4.09], [0.82, 9.68, 9.18], [4.33, 1.17, 9.83], [10.75, 7.82, 6.63], [8.3, 8.72, 1.2], [4.63, 10.74, 2.37], [8.97, 0.5, 5.61], [10.46, 8.73, 3.79], [2.43, 4.04, 0.3], [3.59, 6.76, 1.88]], "O": [[3.43, 4.3, 5.57], [0.24, 2.86, 3.54], [2.25, 3.06, 2.01], [8.4, 8.15, 3.17], [8.85, 4.85, 5.84], [10.34, 9.39, 7.83], [5.4, 4.68, 8.26], [5.16, 10.85, 0.31], [10.56, 8.17, 1.71], [9.69, 9.43, 10.23], [3.69, 7.18, 5.95], [6.68, 6.58, 5.0], [8.77, 7.5, 7.29], [8.44, 4.47, 8.74], [2.76, 0.23, 1.82], [7.14, 6.72, 9.21], [10.55, 3.07, 7.52], [0.55, 10.33, 2.92], [1.54, 5.9, 0.84], [2.5, 2.46, 7.23], [5.97, 4.25, 5.85], [10.52, 1.78, 1.27], [1.73, 8.09, 8.05], [7.79, 1.97, 6.52], [4.9, 1.77, 5.74], [10.28, 6.17, 10.19], [8.55, 6.75, 0.84], [0.07, 0.73, 6.0], [0.96, 4.1, 9.77], [0.82, 10.7, 0.09], [8.79, 10.69, 1.48], [8.78, 1.69, 3.97], [7.0, 10.87, 4.96], [0.26, 6.05, 7.61], [8.02, 10.62, 7.61], [7.87, 2.52, 1.24], [5.75, 8.87, 6.7], [9.37, 9.49, 5.21], [5.5, 2.33, 0.08], [5.8, 1.46, 2.55], [7.15, 9.11, 10.36], [3.65, 8.87, 1.13], [4.42, 9.78, 4.04], [10.05, 5.05, 2.23], [4.28, 4.77, 0.82], [0.77, 4.61, 5.3], [4.43, 10.11, 8.94], [10.43, 1.27, 9.34], [5.27, 7.07, 0.65], [1.46, 8.2, 10.52], [5.2, 4.09, 3.3], [2.32, 1.65, 4.37], [4.67, 7.31, 3.45], [1.07, 8.78, 5.24], [6.44, 9.61, 2.0], [2.72, 2.29, 10.15], [1.8, 0.3, 8.35], [2.96, 5.46, 3.32], [3.15, 9.95, 6.24], [2.06, 7.97, 2.86], [4.61, 7.53, 9.13], [10.3, 6.97, 4.79], [8.12, 0.88, 10.16], [6.82, 4.83, 0.08], [3.08, 5.47, 9.61], [7.7, 4.08, 3.13], [5.3, 1.83, 8.31]], "Ti": [[8.24, 5.66, 10.13], [10.49, 4.61, 6.57], [9.9, 0.45, 0.03], [10.56, 6.36, 1.1]], "Y": [[5.93, 0.17, 6.87], [6.65, 2.47, 4.56], [8.52, 5.96, 3.91], [7.22, 5.7, 7.11], [6.54, 8.79, 4.39], [8.56, 2.28, 8.49]]}}, "density": {"method": "The volume that VASP's r²SCAN+rVV10 gave after the learned potential's quench.", "known_error": "It was 4% from the measured density (root mean square) in 45 oxide glasses and dense films.", "g_per_cm3": 7.99}, "thermal_conductivity": {"method": "Calculated by the harmonic theory of Allen and Feldman, in r²SCAN+rVV10 without spin, by our plane-wave PAW DFT code. That relaxed the cell's atoms again at its volume, to 0.003 eV/Å, and found its force constants by perturbation theory, at 500 eV and Γ. They were interpolated to 4×4×4 wavevectors, with the long-ranged forces of the Born charges. A mode's diffusivity sums its couplings to the others by the heat flux, and we gave that sum's delta function a Gaussian's standard deviation of 1.1 meV, which is four spacings of the lower half of the modes. The modes have Bose–Einstein statistics, and the structure is frozen at every temperature. Anharmonicity, the long free paths of sound waves, any electrons' heat and a film's interfaces are left out.", "known_error": "It usually reads low, and it failed its check on films. For about 55 bulk oxide glasses at room temperature, it gave a median 0.8 of the measured value, and 0.65 to 1.1 for eight in ten. About a quarter of those were measured as diffusivities, which we multiplied by our own heat capacities. For 19 oxide and nitride films the median was 0.8 too, but that range was 0.5 to 1.6, and it predicted the changes between one laboratory's films no better than assuming none. In–Zn and In–Ga–Zn oxides read 0.45 to 0.75, and no oxide of Hf or Zr could be checked. Other temperatures are nearly unchecked, and the cold values can be much lower still, as Si₃N₄'s was at 100 K.", "at_300_k_w_per_m_k": 0.835, "along_x_y_and_z_at_300_k_w_per_m_k": [0.791, 0.835, 0.88], "by_temperature_w_per_m_k": {"100 K": 0.405, "150 K": 0.564, "200 K": 0.685, "250 K": 0.772, "300 K": 0.835, "400 K": 0.914, "500 K": 0.959, "600 K": 0.985}}, "dielectric_response": {"method": "Perturbation theory in r²SCAN+rVV10 by our DFT code, on a shifted 2×2×2 mesh, with the ions' part from the harmonic modes at Γ. One soft mode can dominate that part in a cell.", "known_error": "These weren't themselves checked against measurements. In 356 oxide cells both constants were a median 2% above those of a method in VASP, whose static constant erred by about 25% against measured oxides. That one was 1.6 to 1.8 times too high for five of nine films with much La or Zr, and only 0.4 to 0.6 of the four highest measured constants, those of Nb₂O₅, SrTa₂O₆, LaLuO₃ and a bismuth borate.", "electronic_dielectric_constant": 4.32, "static_dielectric_constant": 18.7, "mean_born_charges_e": {"Hf": 4.95, "O": -2.47, "Ti": 4.53, "Y": 3.89}}, "notes_on_the_results": {"remarks": ["3 of the 6 melts showed Bragg peaks at first, and ended amorphous only when cooled again, faster."]}, "run_times": ["r²SCAN+rVV10 relaxation, perturbation theory with a field and Allen–Feldman sums in our DFT code (102 atoms): 850 s on 16 vCPUs (AMD EPYC)."]}